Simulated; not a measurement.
{"formula": "C16H12CdCl2N4O2", "space_group": "C2/c", "property": "surface energy and band edges", "of": {"face": "(0 0 1)", "termination": "H, with H at 0.09 Å and H at 0.94 Å beneath it as cut"}, "method": {"name": "r²SCAN+rVV10 on a slab, with HSE06 for the band edges that are marked so", "program": "dft", "known_error": "In our tests on ten faces, ionisation energies were on average 0.4 eV off in HSE06 and 0.8 in r²SCAN, and up to 1.1 and 1.7 too low (MgO), and seven faces' affinities 0.3 and 0.4 eV off on average, and up to 0.9 and 1.2; the surface energy is untested."}, "notes": ["Layers, chains or molecules can stay where the learned potential left them, with forces under the limit, so the outer atoms' moves are unsure.", "The cut breaks only hydrogen bonds, 3.8 H···O (1.70 Å) per nm², for the two new faces together.", "The slab is bare and stoichiometric. A learned potential (PET-OMat) chose its cut and starting positions, from which r²SCAN+rVV10 relaxed it, with its middle held. A reconstruction may have been missed.", "The remaining notes are on the crystal's structure and ground state.", "The gap in r²SCAN+rVV10 is typically 20 to 30% too narrow, by our tests."], "structure": {"cell": {"a": 28.455, "b": 3.719, "c": 17.629, "beta": 122.49}, "sites": [["Cd", "4e", 0, 0.092, 0.25], ["C", "8f", 0.0786, 0.0026, 0.139], ["C", "8f", 0.0959, 0.1109, 0.5833], ["C", "8f", 0.1137, 0.0401, 0.7322], ["C", "8f", 0.1306, 0.0381, 0.3738], ["C", "8f", 0.1483, 0.2699, 0.6185], ["C", "8f", 0.1672, 0.191, 0.7677], ["C", "8f", 0.1838, 0.3077, 0.7101], ["C", "8f", 0.2044, 0.2233, 0.8641], ["O", "8f", 0.2483, 0.1442, 0.0968], ["N", "8f", 0.0956, 0.0672, 0.2877], ["N", "8f", 0.1829, 0.0927, 0.9127], ["H", "8f", 0.0384, 0.1286, 0.1121], ["H", "8f", 0.0685, 0.0762, 0.5113], ["H", "8f", 0.1178, 0.1205, 0.4191], ["H", "8f", 0.1612, 0.3649, 0.5743], ["H", "8f", 0.2079, 0.1085, 0.9826], ["H", "8f", 0.2246, 0.4287, 0.7392], ["Cl", "8f", 0.0314, 0.4151, 0.8721]], "relaxed_in": "r²SCAN+rVV10", "starting_structure": "a measured one from the Crystallography Open Database", "slab": {"atoms": 148, "thickness_A": 29.7, "surface_cell": {"a": 3.72, "b": 14.35, "gamma": 97.4}}}, "values": {"surface_energy_J_per_m2": 0.2, "ionisation_energy_eV": 5.65, "electron_affinity_eV": 2.33, "ionisation_energy_hse06_eV": 5.99, "electron_affinity_hse06_eV": 1.93, "gap_at_face_eV": 3.31, "tensile_surface_stress_averaged_over_directions_N_per_m": 0.0, "outer_atoms_move_out_from_slab_middle_A": {"H": 0.0}}, "ground_state": {"method": "r²SCAN+rVV10", "program": "dft", "energy_above_hull_meV_per_atom": 180, "magnetic_order": "none"}, "run_times": {"this_property": ["The learned potential PET-OMat, first guess at the structure, which DFT may not use (74 atoms): 55 s on 4 vCPUs (AMD EPYC).", "The learned potential PET-OMat, screening and relaxations of candidate slabs, 4 runs: from 4.0 min (at most 128 atoms, 1 face) to 16 min (at most 200 atoms, 6 faces) on 16 vCPUs, summing to 31 min.", "r²SCAN+rVV10 relaxation in a fixed cell, 6 runs (cell with vacuum): from 28 s (74 atoms, 10 k-points, 9 steps) to 4.1 min (222 atoms, 5 k-points, 7 steps) on 16 vCPUs, summing to 7.8 min.", "r²SCAN+rVV10 single point, 13 runs: from 8 s (74 atoms, 4 k-points, cell with vacuum) to 73 s (222 atoms, 6 k-points, cell with vacuum) on 16 vCPUs, summing to 6.7 min.", "r²SCAN+rVV10 single point with band energies, 4 runs: from 7 s (74 atoms, 12 k-points, bands at 1 k-point) to 2.2 min (222 atoms, 6 k-points, bands at 15 k-points, cell with vacuum) on 16 vCPUs (AMD EPYC), summing to 4.5 min.", "HSE06 single point with band energies (74 atoms, 12 k-points, bands at 2 k-points): 39 s on 32 vCPUs (Intel Xeon).", "HSE06 single point, 3 runs (4 k-points, cell with vacuum): from 44 s (74 atoms) to 4.6 min (148 atoms) on 16 vCPUs, summing to 6.1 min.", "Together these used 15 vCPU-hours.", "These runs were for 3 cuts of its faces together."]}}